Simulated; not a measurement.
{"material": "amorphous SiO₂/largely crystalline HfO₂ with an oxide layer of 50% Mg and 50% V, at 3.6×10¹⁴ cations/cm²", "family": "thinner and thicker dipole layers between amorphous silica and largely crystalline hafnia", "design": {"dopant": "V", "codopant": "Mg", "share": 50, "cations": 4}, "added_cations_1e14_per_cm2": {"Mg": 1.81, "V": 1.81}, "method": "Learned potentials made this structure. NEP89 quenched the two films, and PET-MAD relaxed them, and then, with every mass set to 25 u, melted the middle of the stack at 5000 K, held it at 3200 K for 4.5 ps, cooled it to 1400 K in 9 ps and then to 100 K, and relaxed it. r²SCAN at 500 eV (PAW, Γ point, dipole correction) then relaxed it for up to 12 steps, towards 0.12 eV/Å. Atoms tagged 0 stayed where the potentials put them, and those tagged 2 moved as one body. The undoped stacks' and crystalline oxides' values were calculated beforehand in the DFT code, with the same PAW files. A threshold shift is the vacuum step of a blank, which is the same stack with a layer of HfO₂, less this stack's. The blank's layer has as many cations as this one. What HSE06 adds to the blank is taken from a blank with eight. No cell was tested for whether bonds still join the silica to the hafnia.", "check_against_measurements": "At this dose the method failed its check. With La, Al and Y, mean shifts from the blank were 0.165 V off, where predicting no shift gives 0.166, though the three came out in the measured order. From the stack with no layer, which wasn't the check's zero, they were 0.05 V off. The measured values were interpolated or scaled from other doses, and the other elements and quantities are unchecked at this one. Measured with Mg alone, in other stacks: −0.2 V (Ritzenthaler et al., ICICDT 2015) and −0.5 V (Sato et al., VLSI Symposium 2008), both at unknown doses. No measured shift was compared for V.", "limits": "There is no silicon channel, gate metal or fixed charge, and the layer was put at the interface by hand. The potentials have no explicit long-range electrostatics. PET-MAD's energies favour large dipoles more than r²SCAN's do, so it probably exaggerates differences between layers. The slab's free faces can set its gap. The melt's height is fixed by an assumed volume for each oxide, which the added thickness mostly repeats.", "note": "This is one small glass. Its step scatters from glass to glass by 0.6 to 1.2 V, depending on the layer, so only the mean of many is a prediction. A state's shares are as the DFT code divides it among the atoms, and another division would give other shares.", "zero_of_the_shifts": "The blank only adds HfO₂ to HfO₂, which should shift nothing, yet its vacuum step lies 0.21 ± 0.05 V from that of the stack with no layer, for an unknown cause. So the zero of these shifts is unsure by about that much, and those from the blank were mostly more negative than the measured ones. This layer's mean shift is negative from the blank and positive from the stack with no layer, so the calculation doesn't show which way it moves a threshold.", "threshold_shift_of_all_cells_V": {"mean": -0.188, "standard_error": 0.069, "cells": 125, "mean_from_the_stack_with_no_layer": 0.022}, "r2SCAN": {"vacuum_step_hafnia_less_silica_eV": -0.798, "slab_gap_eV": 2.15, "highest_filled_state_shares": {"Si": 0.0, "O": 0.96, "Hf": 0.04, "V": 0.0, "Mg": 0.0}, "lowest_empty_state_shares": {"Si": 0.01, "O": 0.28, "Hf": 0.02, "V": 0.69, "Mg": 0.0}, "threshold_shift_V": -1.161, "largest_force_left_eV_per_angstrom": 0.12, "dopants": {"Mg": {"effective_coordination_number": 3.96, "oxygen_bond_angstrom": 2.051, "share_of_its_oxygens_on_Si": 0.67, "share_of_its_oxygens_on_Hf": 0.56}, "V": {"effective_coordination_number": 3.86, "oxygen_bond_angstrom": 1.707, "share_of_its_oxygens_on_Si": 0.38, "share_of_its_oxygens_on_Hf": 0.5}}, "Si_O_Si_bridges": 41, "oxygens_on_one_Si": 14, "O_O_bonds": 0}, "structure_from_the_learned_potentials": {"cell_angstrom": [10.5, 10.5, 28.0], "elements": "Si Si Si O Si O Si O O O O Si Si Si Si O O Si O Si Si O O Si O Si O O Si O O Si O Si O Si Si O Si Si Si O O O O O O O O Si O O O O Si O O O O O O O O O O O O O O O O O O Hf Hf O O O O O O O O O Hf O O O O O O O O Hf O O O Hf O Hf O O Hf O Hf Hf Hf O O O Hf O O Hf Hf O O Hf O O Hf Hf O O O Hf Hf O O Hf Hf O Hf O O O O Hf Hf O O Hf O O O V O O O O O V Mg O Mg", "tags": "10111100011101110101110110100110100001000111000001010100100100000101011121111211211122212221211122121122112222222211222211212111121121211212122111111111111", "positions_angstrom": [[4.371, 7.069, 10.67], [4.583, 10.281, 6.351], [5.237, 3.107, 13.576], [0.661, 1.54, 11.07], [10.115, 8.672, 12.238], [8.325, 3.823, 10.332], [7.96, 3.932, 8.736], [3.571, 0.845, 5.593], [2.392, 4.998, 7.855], [3.21, 2.499, 11.404], [5.805, 6.852, 9.925], [8.901, 3.787, 11.846], [2.43, 1.911, 6.11], [2.221, 1.189, 11.282], [4.767, 2.277, 10.879], [2.842, 0.568, 9.918], [4.439, 0.126, 7.954], [0.547, 3.212, 15.828], [9.932, 1.533, 7.609], [0.935, 4.64, 13.244], [9.659, 1.055, 11.389], [4.657, 6.337, 12.089], [4.771, 2.489, 9.131], [3.674, 5.662, 13.182], [5.594, 3.174, 11.944], [3.667, 1.329, 8.755], [3.186, 6.37, 9.903], [2.744, 3.464, 5.682], [8.448, 7.494, 6.908], [6.514, 8.781, 11.94], [4.473, 1.855, 14.219], [3.612, 7.319, 6.638], [9.915, 9.087, 14.98], [7.721, 10.218, 6.169], [0.664, 5.128, 5.989], [2.115, 6.365, 8.686], [6.062, 6.389, 8.376], [0.0, 4.135, 12.028], [2.249, 4.91, 6.23], [8.604, 1.15, 8.463], [9.87, 1.815, 6.005], [4.431, 9.395, 13.52], [10.22, 8.512, 10.639], [8.623, 6.465, 10.322], [9.361, 3.34, 5.668], [0.924, 1.578, 5.54], [7.606, 2.42, 8.278], [9.434, 7.773, 8.185], [8.337, 8.736, 5.867], [9.826, 7.232, 9.651], [4.711, 6.505, 7.516], [5.268, 0.736, 11.219], [7.852, 10.403, 7.782], [9.672, 10.297, 12.489], [9.651, 4.77, 6.411], [9.295, 4.494, 7.984], [0.69, 6.382, 9.41], [6.132, 10.405, 5.824], [3.072, 6.178, 5.582], [8.134, 4.634, 12.973], [4.128, 8.732, 6.052], [7.008, 7.414, 7.601], [8.808, 6.131, 6.077], [6.715, 4.896, 8.366], [2.352, 7.602, 7.647], [8.939, 7.749, 12.897], [8.712, 0.802, 5.426], [4.073, 8.644, 10.912], [2.51, 1.845, 7.737], [8.918, 0.756, 9.999], [6.588, 3.101, 14.475], [1.745, 2.721, 16.803], [8.566, 1.836, 22.501], [8.963, 7.068, 18.408], [8.326, 0.044, 18.454], [4.158, 1.908, 18.922], [1.4, 3.592, 14.435], [8.536, 3.587, 20.546], [1.579, 0.13, 15.229], [9.87, 5.298, 18.954], [0.882, 8.822, 22.574], [9.283, 1.893, 18.87], [4.659, 5.273, 18.858], [0.145, 5.712, 14.153], [4.691, 5.324, 21.031], [8.57, 8.828, 22.51], [8.533, 0.075, 20.554], [3.348, 6.808, 14.284], [5.81, 3.577, 20.734], [3.32, 1.828, 22.513], [8.539, 7.086, 20.545], [9.824, 2.359, 15.009], [0.566, 7.08, 20.745], [3.814, 10.476, 18.352], [7.976, 6.009, 15.38], [7.401, 5.701, 18.296], [3.322, 8.819, 22.501], [7.28, 7.077, 22.127], [1.013, 8.334, 12.978], [9.946, 5.332, 21.032], [7.318, 0.547, 15.026], [2.354, 0.208, 12.525], [7.275, 3.582, 22.127], [3.287, 7.058, 20.553], [5.806, 7.02, 18.409], [9.494, 7.111, 14.834], [9.946, 8.827, 21.044], [3.281, 0.081, 20.556], [3.282, 3.568, 20.547], [3.32, 5.315, 22.507], [9.947, 1.83, 21.039], [0.88, 1.83, 22.569], [0.877, 5.33, 22.565], [7.278, 0.079, 22.135], [0.548, 9.303, 16.918], [7.495, 3.219, 16.793], [0.558, 3.58, 20.748], [2.031, 0.075, 22.144], [6.131, 8.825, 22.558], [0.56, 0.077, 20.761], [8.242, 4.088, 15.069], [3.553, 3.715, 18.124], [6.125, 5.328, 22.556], [2.272, 5.216, 12.542], [8.567, 5.336, 22.498], [8.67, 3.763, 18.355], [5.973, 1.686, 16.141], [4.603, 3.191, 16.647], [9.528, 0.197, 16.82], [2.03, 7.072, 22.138], [2.394, 9.355, 13.98], [10.143, 7.36, 16.791], [4.69, 1.829, 21.036], [9.879, 8.948, 18.829], [6.128, 1.835, 22.56], [6.664, 0.782, 17.823], [4.739, 8.764, 18.921], [4.698, 8.823, 21.034], [9.183, 0.438, 14.8], [5.806, 0.078, 20.75], [2.669, 5.468, 16.855], [2.03, 3.576, 22.135], [5.812, 7.074, 20.736], [7.379, 8.369, 18.202], [1.964, 10.038, 18.04], [5.104, 9.617, 11.975], [4.453, 4.488, 13.907], [8.851, 2.167, 12.243], [4.776, 7.139, 16.672], [9.936, 4.177, 16.562], [4.303, 0.479, 16.492], [3.228, 6.807, 16.068], [2.978, 1.65, 15.538], [2.182, 8.196, 16.014], [7.49, 6.988, 11.718]]}, "structure_after_r2SCAN": {"cell_angstrom": [10.5, 10.5, 28.0], "elements": "Si Si Si O Si O Si O O O O Si Si Si Si O O Si O Si Si O O Si O Si O O Si O O Si O Si O Si Si O Si Si Si O O O O O O O O Si O O O O Si O O O O O O O O O O O O O O O O O O Hf Hf O O O O O O O O O Hf O O O O O O O O Hf O O O Hf O Hf O O Hf O Hf Hf Hf O O O Hf O O Hf Hf O O Hf O O Hf Hf O O O Hf Hf O O Hf Hf O Hf O O O O Hf Hf O O Hf O O O V O O O O O V Mg O Mg", "tags": "10111100011101110101110110100110100001000111000001010100100100000101011121111211211122212221211122121122112222222211222211212111121121211212122111111111111", "positions_angstrom": [[4.392, 7.237, 10.591], [4.583, 10.281, 6.351], [5.244, 3.463, 13.45], [0.621, 1.812, 10.893], [10.14, 8.9, 12.166], [8.344, 3.858, 10.306], [7.96, 3.932, 8.736], [3.571, 0.845, 5.593], [2.392, 4.998, 7.855], [3.201, 2.693, 11.302], [5.812, 6.88, 9.899], [8.912, 4.006, 11.801], [2.43, 1.911, 6.11], [2.165, 1.434, 11.194], [4.769, 2.418, 10.844], [2.822, 0.643, 9.942], [4.439, 0.126, 7.954], [0.508, 3.654, 15.788], [9.932, 1.533, 7.609], [0.921, 4.917, 13.189], [9.664, 1.281, 11.329], [4.618, 6.659, 12.076], [4.771, 2.489, 9.131], [3.615, 5.983, 13.13], [5.57, 3.437, 11.816], [3.667, 1.329, 8.755], [3.201, 6.477, 9.884], [2.744, 3.464, 5.682], [8.448, 7.494, 6.908], [6.522, 8.874, 11.975], [4.476, 2.225, 14.105], [3.612, 7.319, 6.638], [9.8, 9.552, 14.894], [7.721, 10.218, 6.169], [0.664, 5.128, 5.989], [2.115, 6.365, 8.686], [6.062, 6.389, 8.376], [0.003, 4.334, 11.996], [2.249, 4.91, 6.23], [8.604, 1.15, 8.463], [9.87, 1.815, 6.005], [4.34, 9.629, 13.399], [10.305, 8.612, 10.589], [8.684, 6.54, 10.398], [9.361, 3.34, 5.668], [0.924, 1.578, 5.54], [7.606, 2.42, 8.278], [9.434, 7.773, 8.185], [8.337, 8.736, 5.867], [9.856, 7.294, 9.667], [4.711, 6.505, 7.516], [5.316, 0.913, 11.247], [7.852, 10.403, 7.782], [9.726, 10.522, 12.382], [9.651, 4.77, 6.411], [9.295, 4.494, 7.984], [0.696, 6.403, 9.415], [6.132, 10.405, 5.824], [3.072, 6.178, 5.582], [8.093, 4.974, 12.789], [4.128, 8.732, 6.052], [7.008, 7.414, 7.601], [8.808, 6.131, 6.077], [6.715, 4.896, 8.366], [2.352, 7.602, 7.647], [8.968, 8.015, 12.847], [8.712, 0.802, 5.426], [4.174, 8.838, 10.738], [2.51, 1.845, 7.737], [8.869, 0.84, 10.015], [6.595, 3.529, 14.338], [1.703, 3.179, 16.769], [8.488, 2.452, 22.358], [8.897, 7.666, 18.29], [8.328, 0.679, 18.304], [4.139, 2.484, 18.794], [1.443, 3.91, 14.395], [8.458, 4.203, 20.403], [1.518, 0.578, 15.15], [9.812, 5.901, 18.816], [0.804, 9.438, 22.431], [9.23, 2.499, 18.731], [4.61, 5.863, 18.725], [0.057, 5.948, 14.074], [4.613, 5.94, 20.888], [8.492, 9.445, 22.367], [8.456, 0.692, 20.411], [3.253, 7.107, 14.24], [5.733, 4.194, 20.591], [3.243, 2.445, 22.37], [8.461, 7.703, 20.402], [9.771, 2.864, 14.921], [0.488, 7.697, 20.602], [3.746, 11.054, 18.243], [8.025, 6.485, 15.205], [7.347, 6.267, 18.176], [3.244, 9.436, 22.358], [7.202, 7.694, 21.984], [0.982, 8.598, 13.033], [9.868, 5.949, 20.889], [7.288, 1.019, 14.913], [2.197, 0.548, 12.502], [7.197, 4.198, 21.984], [3.209, 7.674, 20.41], [5.751, 7.612, 18.275], [9.609, 7.532, 14.786], [9.868, 9.444, 20.901], [3.203, 0.697, 20.413], [3.204, 4.185, 20.404], [3.242, 5.932, 22.364], [9.869, 2.446, 20.896], [0.802, 2.447, 22.426], [0.799, 5.946, 22.422], [7.2, 0.696, 21.992], [0.507, 9.858, 16.806], [7.445, 3.786, 16.672], [0.481, 4.196, 20.605], [1.953, 0.692, 22.001], [6.053, 9.442, 22.415], [0.482, 0.694, 20.618], [8.243, 4.541, 14.973], [3.533, 4.277, 17.999], [6.048, 5.945, 22.413], [2.227, 5.526, 12.467], [8.489, 5.953, 22.355], [8.596, 4.39, 18.24], [5.921, 2.179, 16.026], [4.562, 3.719, 16.506], [9.52, 0.777, 16.663], [1.952, 7.688, 21.995], [2.343, 9.743, 13.952], [10.176, 7.873, 16.729], [4.612, 2.446, 20.894], [9.794, 9.556, 18.692], [6.05, 2.451, 22.417], [6.624, 1.335, 17.703], [4.68, 9.349, 18.773], [4.62, 9.44, 20.891], [9.133, 0.914, 14.633], [5.728, 0.695, 20.607], [2.577, 5.956, 16.819], [1.952, 4.192, 21.992], [5.734, 7.69, 20.593], [7.314, 8.921, 17.994], [1.908, 10.573, 17.933], [5.147, 9.754, 11.907], [4.428, 4.812, 13.806], [8.89, 2.374, 12.269], [4.724, 7.638, 16.523], [9.925, 4.669, 16.488], [4.236, 1.005, 16.379], [3.167, 7.261, 15.996], [2.915, 2.172, 15.393], [2.142, 8.664, 15.918], [7.592, 6.947, 11.889]]}, "run_times": ["melt and quench of 2 cells with the learned potential PET-MAD, 64 runs (155 atoms): 1,816 to 5,618 s each on 4 vCPUs (AMD EPYC, Intel Xeon).", "r²SCAN relaxation, 128 runs (155 atoms): 90 to 798 s each on 16 vCPUs (AMD EPYC, Intel Xeon).", "HSE06 single point, 4 runs (155 atoms): 434 to 780 s each on 16 vCPUs (AMD EPYC)."]}